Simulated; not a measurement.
{"formula": "Y8SiP3Se4", "space_group": "R-3m", "property": "relaxed structure and formation energy", "method": {"name": "r²SCAN", "program": "dft", "known_error": "On compounds other than oxides and halides in our tests, it missed measured formation enthalpies by 0.06 eV per atom and volumes by 1.6% on average. Its competing phases and elements may have used any of our builds. Put on one zero, their energies agreed within 0.13 meV per atom in nine of ten, but about one magnetic run in fifty ended in another state."}, "notes": ["A learned potential took the relaxation's first steps, and DFT finished it. No distortion of lower symmetry was looked for, except any that an order of spins or orbitals brings, so the crystal may be unstable against one.", "The hull is built from a list of measured and predicted phases of these elements, in the same method. Most of those were relaxed by a learned potential and then loosely by DFT, which in a few left the potential's cell as it was.", "In our tests the cohesive energies of 22 transition metals missed by 0.4 eV per atom on average, and a compound carries its elements' errors in proportion.", "The states at the Fermi level are averaged over about 0.1 eV.", "A label such as Y1 counts that element's sites, in the structure's order.", "The formation energy is relative to hcp Y (ferromagnetic in r²SCAN, unlike the real metal; the moments lower that metal by about 40 meV per Y atom), diamond Si, black P (measured enthalpies usually start from red P or else from white P, which lies higher) and trigonal Se.", "Our list of phases has no other structure of this formula, so none was compared."], "values": {"formation_energy_eV_per_atom": -1.925, "energy_above_hull_meV_per_atom": 0, "cohesive_energy_eV_per_atom": 5.54, "band_gap_eV": 0.0, "states_at_fermi_level_per_eV_per_atom": 0.31, "unenhanced_sommerfeld_coefficient_mJ_per_K2_per_mol_of_atoms": 0.73, "density_g_per_cm3": 5.01, "volume_Å3_per_atom": 23.79, "magnetic_order": "none", "dimensions_of_bonding": 3, "is_polar": false, "nearest_neighbours_Å": {"Y–P": 2.8, "Y–Si": 2.81, "Y–Se": 2.95}, "neighbours": {"Y1": "3 P at 2.80 Å and 3 Se at 2.96 Å [YP₃Se₃ octahedron, angles 86 to 93°]", "Y2": "2 P at 2.81 Å, 1 Si at 2.81 Å and 3 Se at 2.95 Å", "Si": "6 Y at 2.81 Å [octahedron]", "P": "6 Y (2 at 2.80 and 4 at 2.81 Å)", "Se1": "6 Y at 2.95 Å", "Se2": "6 Y (4 at 2.95 and 2 at 2.96 Å)"}, "shortest_distances_of_other_pairs_Å": {"Y–Y": 3.87}, "lowest_mixture_of_other_formulas": [{"formula": "Y3P2Se", "space_group": "P-3m1", "share_of_atoms": 0.375, "formation_energy_eV_per_atom": -2.01, "structure_is_from": "OQMD"}, {"formula": "Y3SiSe2", "space_group": "Immm", "share_of_atoms": 0.375, "formation_energy_eV_per_atom": -1.754, "structure_is_by_analogy": true}, {"formula": "Y2PSe", "space_group": "R-3m", "share_of_atoms": 0.25, "formation_energy_eV_per_atom": -2.048, "structure_is_by_analogy": true}], "energy_above_that_mixture_meV_per_atom": -2}, "structure": {"cell": {"a": 8.1, "c": 20.095}, "sites": [["Y", "6c", 0, 0, 0.257], ["Y", "18h", 0.1667, 0.8333, 0.5895], ["Si", "3a", 0, 0, 0], ["P", "9e", 0.5, 0, 0], ["Se", "3b", 0, 0, 0.5], ["Se", "9d", 0.5, 0, 0.5]], "relaxed_in": "r²SCAN", "before_relaxation": {"source": "a calculated one from the Alexandria database", "space_group": "R-3m", "cell": {"a": 8.107, "c": 20.163}, "sites": [["Y", "6c", 0, 0, 0.2573], ["Y", "18h", 0.1665, 0.8335, 0.5898], ["Si", "3a", 0, 0, 0], ["P", "9e", 0.5, 0, 0], ["Se", "3b", 0, 0, 0.5], ["Se", "9d", 0.5, 0, 0.5]]}}, "notes_on_the_results": {"notes": ["Through its 3 P and 3 Se, Y1 shares edges with 12 Y, and corners with 6 Y (Y–P/Se–Y 180°). Through its 2 P and 3 Se, Y2 shares edges with 8 Y, and corners with 9 Y (Y–P/Se–Y 87 to 180°). That count leaves out Si.", "No lower state came from starting with parallel spins."]}, "run_times": {"relaxation_and_ground_state": ["The learned potential PET-MAD, first guess at the structure, which DFT may not use (16 atoms): 15 s on 4 vCPUs (Intel Xeon).", "r²SCAN single point, 2 runs (16 atoms): 13 s (108 k-points, light settings) and 16 s (3×3×3 k-mesh, spin-polarised) on 4 vCPUs (AMD EPYC).", "r²SCAN single point, 3 runs (16 atoms): from 7 s (108 k-points, spin-polarised, light settings) to 15 s (8×8×8 k-mesh) on 16 vCPUs (AMD EPYC), summing to 31 s.", "r²SCAN relaxation (16 atoms, 5×5×5 k-mesh, 4 steps): 11 s on 16 vCPUs (AMD EPYC).", "r²SCAN single point with band energies (16 atoms, 5×5×5 k-mesh, bands at 65 k-points): 13 s on 16 vCPUs (AMD EPYC).", "Together these used 18 vCPU-minutes."]}}